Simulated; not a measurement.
{"series": "Loss of PhEt from Ru(PhEt)Z (Z neutral) as a neutral molecule, in the gas", "what_changes": "the ligand Z, which stays", "about": "These values are gathered from the members' own records, and the series may have further members that aren't given here. A pair of members is compared in the methods that have both. The methods disagree on it if two put it in opposite orders, each by more than any stated margin, and it's otherwise too close to tell if one is within that margin. Signs are counted likewise. A percentage is null where the mean size is within the margin. Agreement between methods doesn't show that they're right.", "quantities": [{"quantity": "the reaction's enthalpy at 298 K, in kJ/mol", "methods_and_checks": ["Single points, in Gaussian bases, on PBE0-D3(BJ) structures, with shared vibrational and spin–orbit terms. CCSD(T) is in a triple-zeta basis, with MP2's correction to quadruple zeta. A member may never have been made. The check that follows covers only the members that are marked as within it. On 25 measured binding enthalpies of neutral ligands (mostly CO on transition metals, and amines and ethers on group 13), ωB97M-V is off by a mean of 13 kJ/mol (12%), and misses the marks that were set beforehand."], "members": [{"member": "Ru(PhEt)(cod) (Z = cod, 1,5-cyclooctadiene)", "note": "ωB97M-V's reaction energy is 25 kJ/mol below CCSD(T)'s 292 (both electronic), so the main value is unsure. Its own record has more doubts.", "ωB97M-V": 258.4, "PBE0-D3(BJ)": 244.9, "r²SCAN-D4": 248.7, "ωB97M(2)": 308.6, "CCSD(T)": 283.6}, {"member": "Ru(PhEt)(chd) (Z = chd, 1,3-cyclohexadiene)", "note": "ωB97M-V's reaction energy is 33 kJ/mol below CCSD(T)'s 347 (both electronic), so the main value is unsure. Its own record has more doubts.", "ωB97M-V": 307.3, "PBE0-D3(BJ)": 305.6, "r²SCAN-D4": 313.9, "ωB97M(2)": 363.6, "CCSD(T)": 340.7}, {"member": "Ru(PhEt)(C4H6) (Z = C4H6, butadiene)", "note": "ωB97M-V's reaction energy is 35 kJ/mol below CCSD(T)'s 344 (both electronic), so the main value is unsure. Its own record has more doubts.", "ωB97M-V": 302.1, "PBE0-D3(BJ)": 301.7, "r²SCAN-D4": 310.2, "ωB97M(2)": 359.4, "CCSD(T)": 337.1}, {"member": "Ru(PhEt)(dmbd) (Z = dmbd, 2,3-dimethylbutadiene)", "note": "ωB97M-V's reaction energy is 34 kJ/mol below CCSD(T)'s 346 (both electronic), so the main value is unsure. Its own record has more doubts.", "ωB97M-V": 305.1, "PBE0-D3(BJ)": 302.4, "r²SCAN-D4": 310.1, "ωB97M(2)": 361.7, "CCSD(T)": 339.3}, {"member": "Ru(PhEt)(tBu-dad) (Z = tBu-dad, 1,4-di-tert-butyl-1,4-diazabutadiene)", "note": "The reaction energy by ωB97M(2) lies 72 kJ/mol outside the range of ωB97M-V, PBE0-D3(BJ) and r²SCAN-D4. Either side may be wrong, as where one determinant describes a species badly. The DFT code warned of Ru(PhEt)(tBu-dad) in r²SCAN-D4 (changed spin), so that method's value is less sure. The methods disagree on the spin of Ru(tBu-dad): the broken-symmetry singlet (a mixture of spins, with ⟨S²⟩ = 0.52 in ωB97M-V) is lower in r²SCAN-D4 and ωB97M(2). Every value is for the triplet.", "ωB97M-V": 279.5, "PBE0-D3(BJ)": 279.5, "r²SCAN-D4": 288.5, "ωB97M(2)": 360.8}], "agreement": {"margin": 4.0, "all methods": {"on_each_member's_sign": {"agree": 5, "disagree": 0}, "on_each_pair's_order": {"agree": 4, "disagree": 0, "too_close_to_tell": 6}}, "PBE0-D3(BJ) against ωB97M-V": {"on_each_member's_sign": {"agree": 5, "disagree": 0}, "on_each_pair's_order": {"agree": 7, "disagree": 0, "too_close_to_tell": 3}, "mean_difference": -3.66, "mean_absolute_difference_as_percent_of_the_mean_size": 1.3, "mean_absolute_difference_in_changes_between_members_as_percent_of_their_mean_size": 23.7}, "r²SCAN-D4 against ωB97M-V": {"on_each_member's_sign": {"agree": 5, "disagree": 0}, "on_each_pair's_order": {"agree": 7, "disagree": 0, "too_close_to_tell": 3}, "mean_difference": 3.8, "mean_absolute_difference_as_percent_of_the_mean_size": 2.6, "mean_absolute_difference_in_changes_between_members_as_percent_of_their_mean_size": 32.8}, "ωB97M(2) against ωB97M-V": {"on_each_member's_sign": {"agree": 5, "disagree": 0}, "on_each_pair's_order": {"agree": 5, "disagree": 0, "too_close_to_tell": 5}, "mean_difference": 60.3, "mean_absolute_difference_as_percent_of_the_mean_size": 20.8, "mean_absolute_difference_in_changes_between_members_as_percent_of_their_mean_size": 51.2}, "CCSD(T) against ωB97M-V": {"on_each_member's_sign": {"agree": 4, "disagree": 0}, "on_each_pair's_order": {"agree": 3, "disagree": 0, "too_close_to_tell": 3}, "mean_difference": 32.0, "mean_absolute_difference_as_percent_of_the_mean_size": 10.9, "mean_absolute_difference_in_changes_between_members_as_percent_of_their_mean_size": 20.2}}}]}